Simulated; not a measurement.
{"formula": "Mn6O7F5", "space_group": "C2", "property": "band gap", "method": {"name": "HSE06, without phonons or spin–orbit coupling", "program": "dft", "known_error": "In our tests on 44 magnetic insulators of 3d metals, HSE06 missed the measured gap, mostly an edge of absorption, by 0.7 eV on average, and was usually too wide."}, "notes": ["Whether the gap is direct is judged in the zone of the magnetic cell, which is twice as large as the crystal's primitive cell and folds its bands.", "The remaining notes are on the crystal's structure and ground state.", "r²SCAN+U can choose the wrong magnetic order, or give one to a crystal that really has none."], "values": {"band_gap_eV": 2.49, "gap_type": "direct", "least_direct_gap_eV": 2.49, "sizes_of_the_largest_moments_within_atomic_spheres_μB": {"Mn": 3.35}}, "structure": {"cell": {"a": 9.184, "b": 6.28, "c": 7.443, "beta": 115.84}, "sites": [["Mn", "2a", 0, 0, 0], ["Mn", "2b", 0, 0.034, 0.5], ["Mn", "4c", 0.1667, 0.5311, 0.6743], ["Mn", "4c", 0.186, 0.5299, 0.1554], ["O", "2a", 0, 0.7037, 0], ["O", "4c", 0.158, 0.2265, 0.6631], ["O", "4c", 0.1579, 0.8387, 0.6678], ["O", "4c", 0.2195, 0.0199, 0.0537], ["F", "2a", 0, 0.3182, 0], ["F", "4c", 0.0788, 0.5306, 0.3851], ["F", "4c", 0.0931, 0.0338, 0.3193]], "relaxed_in": "r²SCAN+U (U = 1.7 eV on Mn)", "starting_structure": "a calculated one from the Materials Project"}, "ground_state": {"method": "r²SCAN+U", "program": "dft", "energy_above_hull_meV_per_atom": 45, "band_gap_eV": 1.1, "magnetic_order": "antiferromagnetic"}, "notes_on_the_results": {"notes": ["The remaining notes are on the crystal's structure and ground state.", "Another structure of this formula, one from the Materials Project in space group Cm, lies 18 meV per atom below the crystal."]}, "run_times": {"this_property": ["HSE06 single point with band energies (36 atoms, 24 k-points, bands at 5 k-points, spin-polarised): 3.2 min on 16 vCPUs (Intel Xeon)."]}}